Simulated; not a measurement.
{"material": "amorphous SiO₂/largely crystalline HfO₂ with an oxide layer of 75% Zr and 25% Al", "family": "dipole layers between amorphous silica and largely crystalline hafnia", "design": {"dopant": "Zr", "codopant": "Al", "share": 25}, "added_cations_1e14_per_cm2": {"Al": 1.81, "Zr": 5.44}, "method": "Learned potentials made this structure. NEP89 quenched the two films, and PET-MAD relaxed them, and then, with every mass set to 25 u, melted the middle of the stack at 5000 K, held it at 3200 K for 4.5 ps, cooled it to 1400 K in 9 ps and then to 100 K, and relaxed it. r²SCAN at 500 eV (PAW, Γ point, dipole correction) then relaxed it for up to 12 steps, towards 0.12 eV/Å. Atoms tagged 0 stayed where the potentials put them, and those tagged 2 moved as one body. The undoped stacks' and crystalline oxides' values were calculated beforehand in the DFT code, with the same PAW files. A threshold shift is the vacuum step of a blank, which is the same stack with a layer of HfO₂, less this stack's.", "check_against_measurements": "This method missed its check: for six elements, differences between mean shifts were 0.32 V off, where 0.25 was allowed and predicting no change gives 0.44. That supports a large change's direction, and not its size. The other quantities are unchecked. Measured with Al alone, in other stacks: +40 mV for each 10¹⁴/cm² (Suarez-Segovia et al., IEEE Electron Device Letters), and +0.12 V for 0.56 nm of its oxide (Zheng et al., IEEE Transactions on Electron Devices, 2022). No measured shift was compared for Zr.", "limits": "There is no silicon channel, gate metal or fixed charge, and the layer was put at the interface by hand. The potentials have no explicit long-range electrostatics. PET-MAD's energies favour large dipoles more than r²SCAN's do, so it probably exaggerates differences between layers. The slab's free faces can set its gap. The melt's height is fixed by an assumed volume for each oxide, which the added thickness mostly repeats.", "note": "This is one small glass. Its step scatters from glass to glass by 0.6 to 1.2 V, depending on the layer, so only the mean of many is a prediction. A state's shares are as the DFT code divides it among the atoms, and another division would give other shares.", "zero_of_the_shifts": "The blank only adds HfO₂ to HfO₂, which should shift nothing, yet its vacuum step lies 0.26 ± 0.05 V from that of the stack with no layer, for an unknown cause. So the zero of these shifts is unsure by about that much, and those from the blank were mostly more negative than the measured ones. This layer's mean shift is negative from the blank and positive from the stack with no layer, so the calculation doesn't show which way it moves a threshold.", "threshold_shift_of_all_cells_V": {"mean": -0.049, "standard_error": 0.066, "cells": 128, "mean_from_the_stack_with_no_layer": 0.216}, "r2SCAN": {"vacuum_step_hafnia_less_silica_eV": 0.042, "slab_gap_eV": 3.755, "highest_filled_state_shares": {"Si": 0.0, "O": 0.95, "Hf": 0.03, "Al": 0.01, "Zr": 0.0}, "lowest_empty_state_shares": {"Si": 0.34, "O": 0.62, "Hf": 0.0, "Al": 0.0, "Zr": 0.03}, "threshold_shift_V": -1.57, "largest_force_left_eV_per_angstrom": 0.109, "dopants": {"Al": {"effective_coordination_number": 4.38, "oxygen_bond_angstrom": 1.821, "share_of_its_oxygens_on_Si": 0.11, "share_of_its_oxygens_on_Hf": 0.89}, "Zr": {"effective_coordination_number": 5.04, "oxygen_bond_angstrom": 2.062, "share_of_its_oxygens_on_Si": 0.26, "share_of_its_oxygens_on_Hf": 0.61}}, "Si_O_Si_bridges": 43, "oxygens_on_one_Si": 9, "O_O_bonds": 0}, "structure_from_the_learned_potentials": {"cell_angstrom": [10.5, 10.5, 29.0], "elements": "Si O O O O O O O O O Si O Si O O Si Si Si O O O O Si O O O O O Si O O Si O O O Si Si O O O O O O O O Si O Si O O Si Si Si O Si Si Si Si O O Si O O Si O O O Si O O Si O O O Hf Hf Hf O O Hf Hf O O O O Hf O O O Hf O O Hf O O O Hf O O Hf Hf Hf O Hf O O O O Hf O Hf O O O Hf Hf O O O O Hf O Hf O Hf O O O O Hf O O O O O O O Hf O O O O Hf Hf O Al O O Zr Zr O Zr Al Zr O O O O O O O O O Zr O O Zr", "tags": "10111111100010110000100100100100111111000100100010111111100011001100011121121111111122221112121212122121122122222111212221212212122211211121122211111111111111111111111", "positions_angstrom": [[8.857, 5.153, 12.441], [1.604, 3.578, 8.628], [8.902, 1.839, 9.47], [0.362, 2.87, 10.828], [7.518, 6.05, 12.435], [8.318, 9.879, 10.047], [0.227, 1.292, 14.141], [6.431, 4.84, 14.447], [4.766, 8.541, 10.682], [5.848, 6.997, 8.99], [1.526, 3.075, 7.094], [8.261, 9.441, 5.363], [9.296, 2.472, 10.908], [1.726, 1.472, 7.029], [10.011, 6.211, 11.778], [10.022, 6.608, 10.169], [8.939, 3.014, 6.01], [4.393, 4.19, 7.036], [9.164, 0.213, 7.486], [5.529, 4.785, 5.978], [2.587, 9.694, 10.05], [5.599, 0.946, 6.192], [9.341, 0.075, 5.869], [7.802, 9.291, 12.69], [7.541, 5.536, 7.548], [2.897, 3.779, 6.431], [4.619, 0.563, 10.999], [0.413, 10.182, 5.607], [8.28, 0.438, 8.807], [4.43, 5.797, 10.744], [4.138, 5.215, 8.269], [7.196, 8.347, 5.996], [2.899, 7.07, 12.228], [5.327, 7.144, 13.072], [8.916, 1.213, 11.913], [8.319, 10.247, 11.637], [1.876, 8.54, 9.145], [5.294, 0.947, 13.753], [1.435, 9.415, 7.847], [3.192, 10.084, 5.959], [8.231, 4.339, 5.306], [8.307, 2.598, 15.739], [5.116, 2.912, 7.732], [6.744, 0.899, 8.522], [8.515, 6.892, 9.654], [7.1, 5.345, 5.988], [7.702, 2.66, 7.033], [7.386, 6.855, 8.491], [3.046, 7.405, 8.923], [7.171, 6.848, 5.308], [1.053, 4.099, 10.026], [4.355, 6.443, 9.254], [1.614, 0.55, 13.804], [8.605, 3.844, 11.458], [4.2, 9.916, 9.882], [6.575, 6.343, 13.722], [4.332, 8.036, 12.198], [1.708, 10.411, 6.59], [7.702, 8.119, 7.525], [9.097, 1.572, 5.218], [4.217, 0.484, 12.638], [9.224, 4.703, 13.936], [4.488, 10.1, 8.188], [6.295, 1.896, 7.33], [0.567, 7.847, 9.872], [1.185, 9.656, 13.078], [5.653, 8.899, 6.013], [4.717, 10.113, 6.579], [10.487, 3.394, 6.52], [0.042, 5.253, 9.481], [3.323, 5.43, 11.873], [2.098, 4.749, 11.072], [4.661, 6.044, 23.782], [1.089, 6.103, 20.133], [4.893, 6.107, 18.167], [6.1, 9.547, 22.256], [4.404, 4.187, 15.115], [3.333, 1.558, 17.741], [1.129, 9.544, 20.141], [7.709, 0.805, 19.648], [2.374, 7.742, 19.637], [3.45, 7.673, 17.85], [6.314, 2.58, 20.033], [6.335, 6.057, 20.097], [2.219, 6.046, 23.731], [0.849, 2.546, 22.25], [9.912, 9.545, 23.782], [4.985, 0.796, 21.964], [3.795, 4.274, 18.156], [5.01, 2.674, 18.374], [8.831, 6.088, 19.726], [10.234, 7.796, 21.967], [2.747, 9.115, 16.624], [4.986, 7.795, 21.969], [9.88, 7.691, 14.212], [10.235, 4.296, 21.966], [10.273, 9.486, 18.422], [2.219, 2.546, 23.723], [0.552, 2.027, 16.753], [8.765, 4.294, 23.359], [6.102, 2.545, 22.26], [7.6, 4.356, 19.623], [9.912, 6.045, 23.782], [7.584, 7.825, 19.644], [3.79, 9.658, 19.481], [4.985, 4.294, 21.968], [2.261, 0.793, 21.768], [2.766, 3.239, 15.462], [0.85, 6.046, 22.256], [2.219, 9.549, 23.729], [3.513, 4.293, 23.356], [7.47, 2.548, 23.738], [7.513, 4.291, 21.775], [7.712, 10.293, 15.616], [2.486, 4.313, 19.669], [10.2, 6.042, 18.275], [7.513, 0.801, 21.775], [1.093, 2.419, 19.987], [7.512, 7.795, 21.774], [4.66, 9.545, 23.78], [3.513, 0.794, 23.354], [3.653, 2.502, 19.984], [6.099, 6.044, 22.258], [6.191, 0.709, 18.121], [3.514, 7.794, 23.357], [7.47, 9.549, 23.729], [4.689, 9.775, 16.629], [2.263, 4.297, 21.77], [10.167, 9.58, 16.279], [8.764, 7.795, 23.358], [9.913, 2.544, 23.779], [10.234, 0.795, 21.964], [6.314, 4.421, 18.058], [8.926, 4.233, 17.925], [4.66, 2.543, 23.782], [5.387, 2.58, 16.176], [2.165, 7.921, 15.165], [2.571, 0.752, 19.584], [7.47, 6.046, 23.731], [8.832, 8.006, 17.93], [9.217, 0.842, 18.083], [2.262, 7.795, 21.774], [0.85, 9.546, 22.254], [8.765, 0.795, 23.358], [0.906, 7.722, 18.145], [5.321, 9.555, 18.517], [6.36, 9.596, 20.107], [8.778, 2.587, 19.925], [5.913, 0.666, 15.715], [9.527, 0.988, 15.741], [3.603, 6.099, 19.825], [1.155, 7.797, 13.553], [2.273, 1.863, 16.348], [8.755, 8.105, 15.767], [0.979, 4.427, 18.264], [4.582, 5.768, 16.208], [6.082, 7.911, 18.241], [8.844, 9.567, 19.904], [1.642, 10.287, 17.879], [2.768, 1.214, 12.842], [2.376, 0.36, 15.281], [7.181, 7.172, 14.959], [3.807, 4.711, 13.188], [10.228, 2.735, 18.488], [9.391, 6.121, 16.352], [3.968, 9.388, 12.976], [8.198, 4.549, 15.677]]}, "structure_after_r2SCAN": {"cell_angstrom": [10.5, 10.5, 29.0], "elements": "Si O O O O O O O O O Si O Si O O Si Si Si O O O O Si O O O O O Si O O Si O O O Si Si O O O O O O O O Si O Si O O Si Si Si O Si Si Si Si O O Si O O Si O O O Si O O Si O O O Hf Hf Hf O O Hf Hf O O O O Hf O O O Hf O O Hf O O O Hf O O Hf Hf Hf O Hf O O O O Hf O Hf O O O Hf Hf O O O O Hf O Hf O Hf O O O O Hf O O O O O O O Hf O O O O Hf Hf O Al O O Zr Zr O Zr Al Zr O O O O O O O O O Zr O O Zr", "tags": "10111111100010110000100100100100111111000100100010111111100011001100011121121111111122221112121212122121122122222111212221212212122211211121122211111111111111111111111", "positions_angstrom": [[8.671, 5.293, 12.302], [1.604, 3.578, 8.628], [8.901, 1.864, 9.416], [0.234, 2.983, 10.817], [7.347, 6.223, 12.208], [8.306, 9.909, 10.067], [0.01, 1.708, 13.687], [6.146, 5.034, 14.189], [4.778, 8.692, 10.603], [5.848, 6.997, 8.99], [1.526, 3.075, 7.094], [8.261, 9.441, 5.363], [9.156, 2.587, 10.849], [1.726, 1.472, 7.029], [9.936, 6.262, 11.691], [10.004, 6.626, 10.096], [8.939, 3.014, 6.01], [4.393, 4.19, 7.036], [9.164, 0.213, 7.486], [5.529, 4.785, 5.978], [2.556, 9.724, 10.028], [5.599, 0.946, 6.192], [9.341, 0.075, 5.869], [7.522, 9.47, 12.676], [7.541, 5.536, 7.548], [2.897, 3.779, 6.431], [4.536, 0.761, 10.787], [0.413, 10.182, 5.607], [8.28, 0.438, 8.807], [4.366, 5.889, 10.696], [4.138, 5.215, 8.269], [7.196, 8.347, 5.996], [2.769, 7.319, 11.992], [5.163, 7.399, 12.95], [8.597, 1.386, 11.851], [8.126, 10.372, 11.621], [1.881, 8.551, 9.135], [5.099, 1.28, 13.453], [1.435, 9.415, 7.847], [3.192, 10.084, 5.959], [8.231, 4.339, 5.306], [7.966, 2.948, 15.527], [5.116, 2.912, 7.732], [6.744, 0.899, 8.522], [8.504, 6.952, 9.628], [7.1, 5.345, 5.988], [7.702, 2.66, 7.033], [7.386, 6.855, 8.491], [3.056, 7.447, 8.848], [7.171, 6.848, 5.308], [0.958, 4.156, 9.966], [4.346, 6.478, 9.204], [1.363, 0.906, 13.367], [8.454, 3.991, 11.285], [4.158, 10.009, 9.815], [6.384, 6.508, 13.497], [4.186, 8.282, 12.084], [1.708, 10.411, 6.59], [7.702, 8.119, 7.525], [9.097, 1.572, 5.218], [4.028, 0.759, 12.384], [8.966, 4.884, 13.8], [4.488, 10.1, 8.188], [6.295, 1.896, 7.33], [0.58, 7.848, 9.857], [0.907, 10.013, 12.642], [5.653, 8.899, 6.013], [4.717, 10.113, 6.579], [10.487, 3.394, 6.52], [-0.047, 5.282, 9.344], [3.161, 5.663, 11.736], [1.965, 4.946, 10.935], [4.406, 6.552, 23.281], [0.869, 6.624, 19.632], [4.713, 6.655, 17.682], [5.845, 10.055, 21.754], [4.13, 4.622, 14.966], [3.111, 2.029, 17.33], [0.891, 10.037, 19.647], [7.5, 1.278, 19.173], [2.176, 8.245, 19.172], [3.315, 8.227, 17.441], [6.099, 3.121, 19.524], [6.105, 6.532, 19.572], [1.964, 6.554, 23.23], [0.594, 3.054, 21.749], [9.657, 10.054, 23.28], [4.73, 1.305, 21.463], [3.67, 4.762, 17.634], [4.792, 3.126, 17.921], [8.621, 6.589, 19.244], [9.979, 8.304, 21.466], [2.464, 9.533, 16.167], [4.731, 8.303, 21.467], [9.641, 8.072, 13.788], [9.98, 4.805, 21.465], [10.062, 9.978, 17.954], [1.964, 3.054, 23.222], [0.304, 2.448, 16.293], [8.51, 4.802, 22.858], [5.848, 3.054, 21.759], [7.398, 4.862, 19.134], [9.657, 6.553, 23.28], [7.387, 8.324, 19.161], [3.566, 10.151, 19.076], [4.73, 4.802, 21.466], [2.006, 1.301, 21.267], [2.485, 3.634, 15.124], [0.595, 6.554, 21.754], [1.964, 10.057, 23.227], [3.258, 4.801, 22.855], [7.215, 3.056, 23.236], [7.258, 4.799, 21.274], [7.523, 10.636, 15.262], [2.313, 4.799, 19.175], [10.052, 6.53, 17.827], [7.258, 1.309, 21.274], [0.873, 2.89, 19.506], [7.257, 8.303, 21.273], [4.405, 10.053, 23.278], [3.258, 1.302, 22.852], [3.436, 3.018, 19.527], [5.844, 6.552, 21.756], [5.967, 1.169, 17.673], [3.259, 8.302, 22.856], [7.215, 10.057, 23.227], [4.43, 10.254, 16.209], [2.008, 4.805, 21.268], [9.991, 10.033, 15.804], [8.509, 8.303, 22.857], [9.658, 3.052, 23.278], [9.979, 1.303, 21.462], [6.251, 4.974, 17.415], [8.786, 4.718, 17.523], [4.406, 3.051, 23.281], [5.135, 2.985, 15.826], [1.908, 8.281, 14.746], [2.343, 1.233, 19.129], [7.215, 6.555, 23.229], [8.662, 8.499, 17.48], [9.007, 1.29, 17.636], [2.007, 8.303, 21.272], [0.595, 10.054, 21.753], [8.51, 1.303, 22.857], [0.77, 8.235, 17.619], [5.061, 10.014, 18.053], [6.127, 10.077, 19.615], [8.562, 3.062, 19.442], [5.754, 1.1, 15.391], [9.274, 1.432, 15.307], [3.386, 6.576, 19.322], [0.911, 8.134, 13.144], [2.022, 2.216, 15.935], [8.525, 8.544, 15.338], [0.816, 4.889, 17.792], [4.326, 6.389, 15.763], [5.917, 8.423, 17.736], [8.623, 10.054, 19.452], [1.437, 10.797, 17.404], [2.577, 1.5, 12.428], [2.125, 0.733, 14.838], [7.06, 7.253, 14.754], [3.589, 4.98, 13.058], [10.034, 3.19, 18.026], [9.235, 6.577, 15.967], [3.764, 9.666, 12.773], [7.889, 4.968, 15.544]]}, "run_times": ["melt and quench of 2 cells with the learned potential PET-MAD, 64 runs (167 atoms): 2,811 to 7,148 s each on 4 vCPUs (AMD EPYC, Intel Xeon).", "r²SCAN relaxation, 128 runs (167 atoms): 130 to 963 s each on 16 vCPUs (AMD EPYC, Intel Xeon).", "HSE06 single point, 4 runs (167 atoms): 444 to 1,041 s each on 16 vCPUs (AMD EPYC, Intel Xeon)."]}